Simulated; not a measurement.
{"formula": "Cu2HgSiTeS3", "space_group": "Cm", "property": "point defect", "of": {"defect": "Te vacancy"}, "method": {"name": "DD-RSH-CAM supercell at one k-point, with the atoms held where r²SCAN left them after a search in PBEsol, and corrected for its size", "program": "VASP 6.6.1, with our DFT code for the band gap and the permittivities, and pydefect 0.10.1 for the correction", "known_error": "Seven anion vacancies' levels were 0.2 eV from measured ones on average."}, "notes": ["Charges from +2 to −2 were calculated, in a supercell of 48 atoms whose images lie 10.3 Å apart. There, at one mean-value k-point, away from Γ, VASP relaxed 14 defect structures with PBEsol, and then, with r²SCAN, the best at each charge that the defect held. A relaxation stops, often at its first step in the second functional, once it is predicted to gain under 4 meV more in the first or 8 meV in the second, and that gain is counted. One that runs out of steps may have up to 50 meV left. The size correction (after Kumagai and Oba) uses a static permittivity of 12 to 21 by axis.", "The remaining notes are on the crystal's structure and ground state.", "r²SCAN puts Cu's and Ag's filled d levels too high, so such a compound's gap is typically 0.6 to 1.1 eV too narrow, and can close."], "caution": "Some of these results are doubtful; see the notes after them.", "structure": {"cell": {"a": 8.026, "b": 7.975, "c": 6.559, "beta": 125.86}, "sites": [["Cu", "4b", 0, 0.2242, 0], ["Hg", "2a", 0.4974, 0, 0.4831], ["Si", "2a", 0.9566, 0, 0.454], ["Te", "2a", 0.341, 0, 0.7563], ["S", "2a", 0.8876, 0, 0.7272], ["S", "4b", 0.348, 0.2834, 0.2122]], "relaxed_in": "r²SCAN", "starting_structure": "a calculated one from the Open Quantum Materials Database"}, "values": {"host_band_gap_eV": 1.46}, "ground_state": {"method": "r²SCAN", "program": "our DFT code", "energy_above_hull_meV_per_atom": 91, "magnetic_order": "none"}, "notes_on_the_results": {"notes": ["VASP then ran DD-RSH-CAM on four of the defect's structures and on the perfect cell, with the atoms held. Those are the states that were stable in r²SCAN or might become so, and the hybrid hasn't tested any other charge. The valence-band top is the perfect cell's highest level, moved by r²SCAN's step from its k-point to the true top, and the gap of 1.5 eV is DD-RSH-CAM's by our DFT code. These values leave out spin–orbit coupling, which hardly changes the ground state's gap. DD-RSH-CAM's share of exact exchange falls from 100% at short range to 10% at long range, which is the inverse of the crystal's electronic permittivity, and is half way between at 0.4 Å. In our tests DD-RSH-CAM gives Cu₂O its measured gap, but makes those of CuCl, CuBr and CuI 0.5 to 0.8 eV too wide.", "As the Fermi level rises through the gap, the defect's charge seems to go from +2 to 0, then −1. (+2/0) isn't settled: at a charge of +1, not every starting structure settled in the search for a distortion that traps its electron. Whatever that state's energy, the charges +2 and 0 cross 0.28 eV above the valence-band top and 1.17 eV below the conduction-band bottom. The charge of 0 may not be stable at all, since the state at a charge of +1 may lie lower. (0/−1) isn't settled, and came out 1.19 eV above the valence-band top and 0.27 eV below the conduction-band bottom.", "Counting from the valence-band top, the study from r²SCAN's energies, in HSE06's gap of 1.2 eV, has (0/−1) at 1.07 eV. That puts (0/−1) 0.13 eV below HSE06's conduction-band bottom.", "At a charge of +2, its nearest Si (at first 2.51 Å away) moves about 0.5 Å outwards, its 2 nearest Cu (at first 2.58 Å away) move about 0.45 Å outwards, and its nearest Hg (at first 2.72 Å away) moves about 0.45 Å outwards. At a charge of 0, one Hg atom nearby moves 2.6 Å, into the empty site, and then has 1 Si at 2.63 Å and 2 Cu at 2.78 Å. At a charge of −1, with one unpaired electron and 51% of the atoms' spin on one Si and one Hg, one Hg atom nearby moves 2.5 Å, into the empty site, and then has 1 Si at 2.64 Å and 2 Cu at 2.72 Å.", "Not every starting structure settled in the search for a distortion that traps an electron at a charge of +2, so a lower state at a charge of +1 may have been missed.", "At a charge of 0 and −1 it has in effect become Hg on Te's site beside a vacancy of Hg. No barrier to that change was calculated, so a plain vacancy may persist, with other levels. Only the nearest neighbours are listed, so longer bonds may be left out."]}, "run_times": {"this_property": ["Our DFT code, r²SCAN DFPT permittivity and Born charges with their ground state (8 atoms, 245 k-points, further k-points of its own for the field's response): 1.7 min on 16 vCPUs (AMD EPYC).", "Our DFT code, RPA@r²SCAN dielectric matrix at one q-point with its ground state (8 atoms, 4 k-points, 710 empty bands, 150 eV screening cutoff): 16 s on 16 vCPUs (Intel Xeon).", "Our DFT code, DD-RSH-CAM single point (8 atoms, 80 k-points): 74 s on 16 vCPUs (AMD EPYC).", "Our DFT code, DD-RSH-CAM's screened stand-in single point with band energies (8 atoms, 80 k-points, bands at 2 k-points): 99 s on 16 vCPUs (Intel Xeon).", "Our DFT code, r²SCAN single point (8 atoms, 60 k-points): 6 s on 4 vCPUs (AMD EPYC 9R45).", "Our DFT code, HSE06 single point with band energies (8 atoms, 80 k-points, bands at 2 k-points): 82 s on 16 vCPUs (Intel Xeon).", "Our DFT code, r²SCAN single point with band energies (8 atoms, 5×5×5 k-mesh, bands at 4 k-points): 12 s on 4 vCPUs (Intel Xeon).", "Our DFT code, r²SCAN DFPT Γ-point phonons, permittivity and Born charges with their ground state (8 atoms, 245 k-points, further k-points of its own for the field's response): 90 s on 16 vCPUs (AMD EPYC).", "pydefect, finite-size charge corrections, 17 runs: 2 to 3 s each on 4 vCPUs, summing to 38 s.", "Its runs, timed or not, include those on the perfect crystal, and the semilocal search for the defect's structures."]}}